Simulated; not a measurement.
{"formula": "Ti3TaC4", "space_group": "Pm-3m", "property": "phonon spectrum", "method": {"name": "harmonic phonons by finite displacements in r²SCAN", "program": "The DFT code for the forces and phonopy 4.13 for the interpolation, with our own scripts for the force constants and sums", "known_error": "In our tests on crystals that r²SCAN makes metals without moments, the entropy at 298 K was typically 2% from the measured one and at worst 13% too low (13 crystals), the highest optical frequency at Γ, without any longitudinal shift, typically 4% and at worst 14% (14), and the zone's boundary wasn't tested."}, "notes": ["The force constants are from frozen waves at 5 distinct wavevectors, on a superlattice that is at least 12 Å across.", "The electrons are smeared by 0.15 eV, which weakens any anomaly that comes from the Fermi surface.", "The sums over the modes are given whether or not the crystal survives to each temperature, and leave out anharmonicity, thermal expansion and the electrons' part.", "The k-points can move a metal's low modes far: in our tests a denser mesh raised one by half in one metal, and made a large imaginary one real in another.", "An instability that the Fermi surface causes between the calculated wavevectors could be missed, as could a weak one to a uniform strain.", "The Debye temperature is that of a Debye spectrum with the same mean frequency, and can lie far from the usual one, which rests on the sound waves.", "The dispersion's lines are in the reciprocal axes of the conventional cell, and run from Γ up to the wave that doubles the primitive cell. A point with * is interpolated, which is least sure for the lowest branches, and can make a real mode imaginary.", "The values leave out spin–orbit coupling."], "values": {"has_imaginary_modes": false, "highest_frequency_cm-1": 838, "optical_frequencies_at_gamma_cm-1": [216, 216, 216, 304, 304, 304, 322, 322, 322, 521, 521, 521, 540, 540, 540, 562, 562, 562, 646, 646, 646], "frequencies_at_zone_boundary_cm-1": {"X": [136, 136, 180, 215, 215, 287, 290, 290, 298, 315, 315, 330, 516, 516, 548, 548, 567, 567, 628, 628, 639, 641, 641, 747], "M": [151, 151, 152, 207, 237, 258, 287, 287, 335, 335, 372, 382, 534, 557, 557, 579, 584, 584, 630, 667, 667, 669, 702, 787], "R": [152, 152, 152, 222, 222, 253, 253, 253, 408, 408, 408, 434, 565, 565, 565, 566, 566, 566, 692, 692, 716, 716, 716, 838]}, "dispersion_cm-1": {"(ζ, 0, 0)": {"ζ = 0": [0, 0, 0, 216, 216, 216, 304, 304, 304, 322, 322, 322, 521, 521, 521, 540, 540, 540, 562, 562, 562, 646, 646, 646], "ζ = 1/8*": [38, 38, 76, 214, 214, 222, 300, 300, 307, 320, 320, 321, 518, 518, 533, 539, 539, 551, 560, 560, 572, 644, 644, 660], "ζ = 1/4*": [82, 82, 133, 214, 214, 241, 294, 294, 315, 317, 317, 319, 513, 513, 539, 539, 558, 558, 564, 581, 602, 641, 641, 696], "ζ = 3/8*": [120, 120, 168, 215, 215, 267, 290, 290, 310, 315, 315, 325, 514, 514, 545, 545, 563, 563, 604, 614, 632, 641, 641, 732], "ζ = 1/2": [136, 136, 180, 215, 215, 287, 290, 290, 298, 315, 315, 330, 516, 516, 548, 548, 567, 567, 628, 628, 639, 641, 641, 747]}, "(ζ, ζ, 0)": {"ζ = 0": [0, 0, 0, 216, 216, 216, 304, 304, 304, 322, 322, 322, 521, 521, 521, 540, 540, 540, 562, 562, 562, 646, 646, 646], "ζ = 1/8*": [53, 66, 97, 214, 218, 224, 297, 300, 306, 317, 318, 326, 515, 523, 534, 537, 543, 553, 558, 571, 572, 642, 654, 663], "ζ = 1/4*": [104, 114, 155, 217, 220, 256, 278, 287, 310, 316, 323, 342, 508, 537, 537, 554, 555, 565, 578, 606, 616, 635, 673, 709], "ζ = 3/8*": [140, 141, 159, 214, 237, 248, 285, 299, 307, 328, 357, 367, 520, 549, 556, 565, 573, 580, 632, 633, 648, 659, 693, 763], "ζ = 1/2": [151, 151, 152, 207, 237, 258, 287, 287, 335, 335, 372, 382, 534, 557, 557, 579, 584, 584, 630, 667, 667, 669, 702, 787]}, "(ζ, ζ, ζ)": {"ζ = 0": [0, 0, 0, 216, 216, 216, 304, 304, 304, 322, 322, 322, 521, 521, 521, 540, 540, 540, 562, 562, 562, 646, 646, 646], "ζ = 1/8*": [74, 74, 111, 217, 217, 227, 296, 300, 300, 318, 318, 329, 519, 519, 536, 538, 549, 549, 567, 573, 573, 652, 652, 665], "ζ = 1/4": [127, 127, 157, 219, 219, 276, 276, 277, 287, 341, 341, 359, 524, 524, 538, 556, 556, 577, 598, 628, 628, 665, 665, 725], "ζ = 3/8*": [149, 149, 157, 222, 222, 255, 255, 260, 371, 386, 386, 408, 550, 550, 555, 565, 565, 572, 680, 680, 680, 692, 692, 802], "ζ = 1/2": [152, 152, 152, 222, 222, 253, 253, 253, 408, 408, 408, 434, 565, 565, 565, 566, 566, 566, 692, 692, 716, 716, 716, 838]}}, "density_of_states": {"bin_width_cm-1": 50, "percent_of_modes": [0, 1, 7, 4, 10, 11, 11, 5, 0, 0, 11, 16, 9, 9, 2, 2, 0]}, "mean_frequency_cm-1": 429, "mean_frequency_by_element_cm-1": {"Ti": 292, "Ta": 162, "C": 598}, "debye_temperature_of_the_mean_frequency_K": 823, "widest_gap_cm-1": 74, "branch_groups": [{"branches": 3, "range_cm-1": [0, 180], "kinetic_energy_percent": {"Ta": 83, "Ti": 14}}, {"branches": 9, "range_cm-1": [207, 434], "kinetic_energy_percent": {"Ti": 93}}, {"branches": 12, "range_cm-1": [508, 838], "kinetic_energy_percent": {"C": 98}}], "zero_point_energy_meV_per_atom": 79.7, "vibrational_free_energy_meV_per_atom": {"50 K": 80, "100 K": 79, "200 K": 73, "298 K": 62, "600 K": -7, "1000 K": -153}, "vibrational_entropy_J_per_K_mol_atoms": {"50 K": 0.4, "100 K": 2.5, "200 K": 8.5, "298 K": 14.5, "600 K": 28.7, "1000 K": 40.6}, "isochoric_heat_capacity_J_per_K_mol_atoms": {"50 K": 1.3, "100 K": 5.2, "200 K": 12.6, "298 K": 17.4, "600 K": 22.5, "1000 K": 24.0}, "isochoric_specific_heat_at_298_K_J_per_g_K": 0.373, "mean_on_site_force_constant_N_per_m": {"Ti": 255, "Ta": 324, "C": 259}, "rms_displacement_along_one_axis_at_298_K_Å": {"Ti": 0.052, "Ta": 0.047, "C": 0.057}, "rms_displacement_along_one_axis_at_0_K_Å": {"Ti": 0.036, "Ta": 0.025, "C": 0.05}}, "structure": {"cell": {"a": 4.366}, "sites": [["Ti", "3c", 0, 0.5, 0.5], ["Ta", "1a", 0, 0, 0], ["C", "1b", 0.5, 0.5, 0.5], ["C", "3d", 0.5, 0, 0]], "relaxed_in": "r²SCAN", "starting_structure": "a calculated one, made by putting other elements into a structure from the Materials Project or the Crystallography Open Database and relaxing it with the learned potential PET-OMat"}, "ground_state": {"method": "r²SCAN", "program": "dft", "energy_above_hull_meV_per_atom": 0, "magnetic_order": "none"}, "notes_on_the_results": {"notes": ["The zone's boundary is listed only where a wave doubles the cell. The softest mode there has 90% of its kinetic energy on Ta, and moves the atoms mostly across the wavevector. Ta moves furthest."]}, "run_times": {"this_property": ["r²SCAN single point (8 atoms, 1,024 k-points): 10 s on 4 vCPUs (AMD EPYC).", "r²SCAN single point, 14 runs: from 16 s (8 atoms, 1,024 k-points) to 71 s (32 atoms, 256 k-points) on 16 vCPUs (AMD EPYC), summing to 8.0 min.", "phonopy, phonon spectrum and thermal properties from given force constants (8 atoms): 2 s on 4 vCPUs (AMD EPYC).", "phonopy, phonon density of states from given force constants (8 atoms): 3 s on 4 vCPUs (AMD EPYC).", "phonopy, phonon dispersion from given force constants (8 atoms): 2 s on 4 vCPUs (AMD EPYC).", "Together these used 2.2 vCPU-hours."]}}